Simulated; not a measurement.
{"formula": "Mg6Sn2Ge", "space_group": "P-3m1", "property": "electronic permittivity and Born charges", "method": {"name": "HSE06 perturbation theory, with the ions held, on the structure from r²SCAN", "program": "dft", "known_error": "In our tests of HSE06 on 19 crystals without moments, the electronic permittivity was typically 2% from the measured one, and at worst 35% too low."}, "notes": ["The indices and the reflectance, at normal incidence, hold well below the gap and above the vibrations, and the polarisability is by Clausius and Mossotti's relation. A single permittivity is a mean over directions, and the single index and the reflectance follow from the mean electronic permittivity. The principal indices are listed lowest first, and the birefringence is their spread.", "Tensors have x along a and y in the plane of a and b, and a Born tensor is that of the atom at its site's listed position, with a row for each direction of the field. An element's sites are numbered in the structure's order.", "The structure's stability wasn't tested in HSE06.", "The remaining notes are on the crystal's structure and ground state.", "With spin–orbit coupling a gap in r²SCAN is usually too narrow, so it needn't be nearer the real one than the gap without."], "caution": "Some of these results are doubtful; see the notes after them.", "structure": {"cell": {"a": 4.695, "c": 11.47}, "sites": [["Mg", "2c", 0, 0, 0.24], ["Mg", "2d", "1/3", "2/3", 0.076], ["Mg", "2d", "1/3", "2/3", 0.5848], ["Sn", "2d", "1/3", "2/3", 0.3293], ["Ge", "1a", 0, 0, 0]], "relaxed_in": "r²SCAN", "starting_structure": "a calculated one from the Materials Project"}, "values": {"electronic_permittivity": 15.2, "refractive_index": 3.9, "principal_refractive_indices": [3.899, 3.899, 3.914], "birefringence": 0.015, "reflectance_below_the_gap": 0.351, "electronic_polarisability_Å3_per_formula_unit": 43.2, "electronic_permittivity_tensor": [[15.2, 0, 0], [0, 15.2, 0], [0, 0, 15.3]], "born_charges_e": [{"site": "Mg1", "mean": 1.83, "tensor": [[1.84, 0, 0], [0, 1.84, 0], [0, 0, 1.81]]}, {"site": "Mg2", "mean": 1.93, "tensor": [[1.94, 0, 0], [0, 1.94, 0], [0, 0, 1.91]]}, {"site": "Mg3", "mean": 1.85, "tensor": [[1.83, 0, 0], [0, 1.83, 0], [0, 0, 1.89]]}, {"site": "Sn", "mean": -3.72, "tensor": [[-3.66, 0, 0], [0, -3.66, 0], [0, 0, -3.84]]}, {"site": "Ge", "mean": -3.78, "tensor": [[-3.91, 0, 0], [0, -3.91, 0], [0, 0, -3.53]]}]}, "ground_state": {"method": "r²SCAN", "program": "dft", "energy_above_hull_meV_per_atom": 14, "magnetic_order": "none"}, "notes_on_the_results": {"notes": ["Where the gap without exact exchange is narrow or closed, as it is here, HSE06's electronic permittivity can be far off.", "Spin–orbit coupling more than halves the gap in r²SCAN, so these values, which leave it out, may be far off.", "The remaining notes are on the crystal's structure and ground state.", "In r²SCAN, a gap as narrow as this crystal's is often half the real one, or less."]}, "run_times": {"this_property": ["HSE06 single point (9 atoms, 50 k-points): 10 s on 16 vCPUs (Intel Xeon).", "HSE06 DFPT permittivity and Born charges with their ground state (9 atoms, 50 k-points, 1,176-point k-mesh for the field's response in a reduced basis, 3,200-point k-mesh for the sum of the electric susceptibility, 18-point k-mesh for the exact exchange in that response): 13 min on 32 vCPUs (Intel Xeon).", "Together these used 7.2 vCPU-hours."]}}